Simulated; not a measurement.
{"material": "amorphous Co₇₂P₁₇Nb₆C₅", "nominal_atomic_percent": {"C": 5.0, "Co": 72.0, "Nb": 6.0, "P": 17.0}, "how_its_cells_were_made": "The learned potential PET-OMat-S 1.0 cooled 4 melts of about 100 atoms (starting temperature 2400 to 2800 K) at 66 to 76 K/ps, with its pressure corrected to DFT's, to 45% of their starting temperature, and then to 300 K in a few ps. VASP, in r²SCAN at one k-point, with collinear spin from a ferromagnetic start, then relaxed each glass's atoms and volume at 0 K. So fast a quench leaves more disorder than a real glass has, and the composition may really crystallise or unmix.", "cell": "Number 1 of 3. One cell's values scatter about the glass's.", "atoms_in_the_cell": {"C": 5, "Co": 73, "Nb": 6, "P": 17}, "structure": {"method": "A learned potential's quench, relaxed in r²SCAN by VASP.", "cubic_cell_side_angstrom": 10.385, "positions_angstrom": {"C": [[5.86, 4.0, 2.5], [2.38, 8.04, 6.86], [10.17, 2.21, 0.18], [7.64, 6.31, 0.46], [6.84, 9.69, 7.72]], "Co": [[2.86, 0.22, 1.72], [2.85, 4.95, 8.25], [9.06, 4.81, 8.41], [9.08, 3.17, 1.44], [9.43, 0.47, 0.23], [7.37, 1.5, 1.02], [1.88, 4.03, 2.24], [7.6, 0.17, 9.27], [4.48, 7.08, 3.09], [7.94, 1.2, 7.08], [5.04, 0.69, 0.09], [9.94, 7.03, 8.06], [4.33, 4.95, 2.01], [3.02, 2.77, 0.43], [4.93, 6.69, 8.87], [5.53, 0.71, 7.97], [0.25, 7.44, 2.67], [1.32, 1.06, 9.98], [2.12, 2.85, 4.45], [7.43, 4.81, 1.72], [9.91, 4.67, 5.96], [5.31, 8.96, 4.51], [7.52, 7.07, 8.91], [4.6, 2.97, 8.89], [0.58, 9.53, 1.17], [10.2, 5.17, 2.06], [1.03, 5.22, 4.16], [0.7, 7.44, 0.2], [0.68, 2.34, 6.51], [9.98, 0.85, 8.15], [9.35, 5.84, 0.04], [7.23, 9.81, 5.76], [9.99, 6.9, 5.03], [2.5, 8.1, 1.73], [5.06, 4.92, 7.31], [9.12, 0.78, 2.62], [4.62, 3.12, 3.74], [8.67, 9.04, 7.73], [7.13, 2.69, 3.05], [7.47, 7.45, 4.64], [3.95, 9.05, 7.94], [6.82, 0.11, 3.26], [0.82, 1.8, 1.82], [2.26, 7.41, 8.67], [6.09, 7.23, 0.78], [8.97, 8.99, 3.36], [9.84, 0.32, 5.31], [2.73, 9.53, 9.95], [7.32, 9.56, 1.06], [6.83, 3.24, 7.56], [8.34, 7.04, 2.09], [4.87, 9.19, 1.66], [8.72, 2.55, 9.35], [5.14, 1.23, 2.31], [0.67, 3.83, 0.05], [2.93, 9.36, 5.7], [5.6, 3.17, 0.86], [0.44, 9.24, 9.02], [3.68, 0.82, 4.24], [5.88, 8.93, 9.41], [7.85, 3.39, 5.31], [2.09, 7.49, 4.36], [6.22, 5.13, 3.97], [0.65, 8.77, 6.65], [5.98, 1.63, 5.24], [8.73, 5.29, 3.89], [1.45, 6.35, 6.49], [3.88, 6.96, 6.7], [6.23, 7.94, 7.05], [2.55, 5.83, 0.39], [1.95, 2.8, 8.5], [1.9, 0.36, 7.65], [8.92, 8.38, 10.27]], "Nb": [[1.06, 9.92, 3.53], [6.73, 4.79, 9.57], [3.55, 5.16, 4.87], [10.0, 2.94, 3.94], [3.7, 2.47, 6.54], [7.61, 5.65, 6.53]], "P": [[5.43, 6.84, 5.19], [6.61, 8.28, 2.77], [5.73, 3.77, 5.63], [1.72, 4.18, 6.31], [9.08, 8.69, 5.61], [4.8, 0.0, 6.09], [3.92, 7.75, 0.1], [8.07, 1.3, 4.64], [6.54, 2.13, 9.44], [2.98, 2.16, 2.58], [2.46, 6.1, 2.63], [3.45, 1.1, 8.93], [0.91, 5.6, 9.14], [1.69, 0.8, 5.51], [3.44, 9.11, 3.45], [9.11, 3.04, 7.14], [4.28, 4.74, 10.08]]}}, "density": {"method": "The volume that VASP's r²SCAN gave after the learned potential's quench.", "known_error": "Against 31 measured amorphous metals it was 3% high on average, and its root-mean-square error in a change was 9%.", "g_per_cm3": 8.07}}